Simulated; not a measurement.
{"material": "amorphous SiO₂/largely crystalline HfO₂ with an oxide layer of 75% C and 25% Al", "family": "dipole layers between amorphous silica and largely crystalline hafnia", "design": {"dopant": "C", "codopant": "Al", "share": 25}, "added_cations_1e14_per_cm2": {"Al": 1.81, "C": 5.44}, "method": "Learned potentials made this structure. NEP89 quenched the two films, and PET-MAD relaxed them, and then, with every mass set to 25 u, melted the middle of the stack at 5000 K, held it at 3200 K for 4.5 ps, cooled it to 1400 K in 9 ps and then to 100 K, and relaxed it. r²SCAN at 500 eV (PAW, Γ point, dipole correction) then relaxed it for up to 12 steps, towards 0.12 eV/Å. Atoms tagged 0 stayed where the potentials put them, and those tagged 2 moved as one body. The undoped stacks' and crystalline oxides' values were calculated beforehand in the DFT code, with the same PAW files. A threshold shift is the vacuum step of a blank, which is the same stack with a layer of HfO₂, less this stack's. In trials with C alone, no chain of bonds joined the silica to the hafnia in 12 of 16 cells. The shift of such a cell is that of two separate faces with the oxide between them, and not of a bonded gate stack. About half of the carbon was free CO₂.", "check_against_measurements": "This method missed its check: for six elements, differences between mean shifts were 0.32 V off, where 0.25 was allowed and predicting no change gives 0.44. That supports a large change's direction, and not its size. The other quantities are unchecked. Measured with Al alone, in other stacks: +40 mV for each 10¹⁴/cm² (Suarez-Segovia et al., IEEE Electron Device Letters), and +0.12 V for 0.56 nm of its oxide (Zheng et al., IEEE Transactions on Electron Devices, 2022). No measured shift was compared for C.", "limits": "There is no silicon channel, gate metal or fixed charge, and the layer was put at the interface by hand. The potentials have no explicit long-range electrostatics. PET-MAD's energies favour large dipoles more than r²SCAN's do, so it probably exaggerates differences between layers. The slab's free faces can set its gap. The melt's height is fixed by an assumed volume for each oxide, which the added thickness mostly repeats.", "note": "This is one small glass. Its step scatters from glass to glass by 0.6 to 1.2 V, depending on the layer, so only the mean of many is a prediction. A state's shares are as the DFT code divides it among the atoms, and another division would give other shares.", "zero_of_the_shifts": "The blank only adds HfO₂ to HfO₂, which should shift nothing, yet its vacuum step lies 0.26 ± 0.05 V from that of the stack with no layer, for an unknown cause. So the zero of these shifts is unsure by about that much, and those from the blank were mostly more negative than the measured ones.", "threshold_shift_of_all_cells_V": {"mean": -0.354, "standard_error": 0.119, "cells": 121, "mean_from_the_stack_with_no_layer": -0.088}, "r2SCAN": {"vacuum_step_hafnia_less_silica_eV": -1.119, "slab_gap_eV": 4.164, "highest_filled_state_shares": {"O": 0.95, "Si": 0.0, "Hf": 0.05, "Al": 0.0, "C": 0.0}, "lowest_empty_state_shares": {"O": 0.4, "Si": 0.0, "Hf": 0.6, "Al": 0.0, "C": 0.0}, "threshold_shift_V": -0.263, "largest_force_left_eV_per_angstrom": 0.091, "dopants": {"Al": {"effective_coordination_number": 3.64, "oxygen_bond_angstrom": 1.743, "share_of_its_oxygens_on_Si": 0.75, "share_of_its_oxygens_on_Hf": 0.25}, "C": {"effective_coordination_number": 2.44, "oxygen_bond_angstrom": 1.22, "share_of_its_oxygens_on_Si": 0.13, "share_of_its_oxygens_on_Hf": 0.53}}, "Si_O_Si_bridges": 44, "oxygens_on_one_Si": 8, "O_O_bonds": 0}, "structure_from_the_learned_potentials": {"cell_angstrom": [10.5, 10.5, 30.0], "elements": "O O O O O O O O Si O Si O O O Si O Si O O Si O Si O O Si Si Si O O O Si O O O Si O Si O O O Si O O O O O O O O Si Si Si Si O Si O O O O Si O O Si O Si O Si O O O Si Si Hf O O Hf Hf O O O O Hf O O O O O Hf O Hf O O O O Hf O O Hf O Hf O Hf O O O O O O Hf O O O O Hf Hf Hf O Hf O O Hf O O O Hf O Hf O O O Hf Hf O O Hf O Hf O O O Hf O Hf O O Al O O O O O C O O O O O C C O C Al C C O O O", "tags": "00101010110110110010100000011110010101010110100010100010111100111010101121212222121221211112112121121212221122221211212211212212212211211112121111111111111111111111111", "positions_angstrom": [[5.346, 7.885, 5.611], [6.791, 5.822, 6.012], [7.904, 8.403, 12.113], [0.037, 2.566, 6.827], [8.676, 8.964, 9.416], [3.437, 4.273, 8.246], [7.678, 6.062, 15.41], [1.665, 0.792, 5.858], [3.821, 9.129, 11.484], [7.644, 3.176, 12.468], [1.586, 2.216, 6.621], [7.421, 4.769, 10.26], [0.797, 9.658, 10.57], [2.336, 8.826, 7.357], [8.282, 0.071, 9.392], [1.751, 3.498, 9.992], [7.77, 0.373, 6.459], [4.191, 5.452, 5.987], [6.566, 5.583, 12.816], [1.474, 7.513, 7.834], [5.408, 2.081, 12.224], [8.383, 5.905, 6.281], [7.542, 0.557, 8.055], [5.347, 9.317, 7.807], [9.937, 8.491, 6.071], [5.214, 8.133, 8.922], [2.143, 9.734, 5.996], [0.859, 4.49, 12.109], [7.152, 0.701, 13.526], [4.121, 8.686, 9.956], [10.466, 0.442, 11.146], [5.153, 6.782, 8.006], [8.458, 3.424, 8.146], [2.952, 2.782, 12.253], [2.932, 2.97, 9.061], [3.656, 0.219, 11.614], [5.375, 6.476, 6.409], [4.0, 3.505, 16.725], [8.534, 5.994, 7.906], [2.506, 8.284, 11.864], [9.028, 3.075, 6.648], [8.996, 5.408, 12.279], [9.928, 5.05, 9.851], [8.937, 9.77, 6.16], [0.255, 7.063, 11.475], [9.098, 7.178, 5.534], [3.725, 9.862, 5.555], [1.899, 6.135, 7.054], [9.528, 0.951, 9.873], [8.52, 4.809, 9.016], [7.576, 8.604, 10.583], [2.922, 4.879, 6.815], [5.168, 9.394, 6.178], [10.449, 7.977, 7.525], [6.609, 2.197, 13.299], [0.84, 8.941, 5.292], [6.452, 7.738, 9.888], [0.755, 1.751, 11.606], [0.451, 6.881, 14.819], [1.541, 3.144, 11.551], [6.382, 10.398, 5.746], [2.355, 1.893, 8.007], [1.27, 8.122, 10.817], [4.068, 2.238, 9.95], [7.598, 4.702, 11.921], [8.192, 1.866, 5.951], [4.034, 1.802, 11.526], [2.261, 3.598, 6.023], [1.694, 7.398, 9.419], [8.988, 4.465, 5.796], [10.309, 5.511, 11.378], [6.411, 6.175, 14.333], [3.919, 2.464, 24.283], [1.4, 7.929, 21.06], [2.63, 4.217, 24.653], [0.258, 7.748, 19.328], [1.253, 4.216, 23.183], [0.131, 9.466, 22.887], [7.911, 5.959, 22.693], [7.905, 9.461, 22.692], [5.155, 5.469, 14.999], [3.916, 9.464, 24.284], [7.194, 6.281, 18.829], [5.384, 5.965, 22.885], [5.07, 7.714, 24.704], [6.872, 4.18, 21.011], [2.657, 9.464, 22.701], [8.02, 5.348, 17.233], [9.536, 9.371, 19.003], [4.668, 3.861, 18.502], [9.739, 6.042, 18.309], [7.875, 7.713, 24.645], [6.803, 0.748, 21.052], [3.976, 7.728, 20.549], [1.252, 7.717, 23.185], [1.488, 0.658, 21.02], [2.624, 0.714, 24.655], [2.812, 9.409, 20.605], [6.392, 4.214, 17.249], [3.921, 5.964, 24.281], [9.268, 0.842, 20.597], [6.504, 4.216, 23.178], [1.613, 6.182, 19.183], [10.316, 7.717, 24.708], [5.072, 4.215, 24.706], [2.627, 7.717, 24.656], [7.874, 2.287, 18.556], [2.662, 3.947, 18.908], [9.164, 9.464, 24.276], [2.661, 5.968, 22.7], [0.134, 2.466, 22.887], [5.38, 9.466, 22.888], [9.335, 4.172, 20.208], [9.166, 2.465, 24.277], [8.092, 9.485, 20.505], [7.883, 2.402, 20.636], [5.067, 0.716, 24.708], [8.164, 5.817, 20.59], [7.874, 0.717, 24.641], [10.314, 0.715, 24.705], [3.122, 5.722, 20.488], [6.853, 9.207, 19.072], [7.877, 4.218, 24.654], [9.273, 7.527, 20.68], [6.497, 0.716, 23.176], [7.908, 2.473, 22.693], [0.535, 4.443, 18.986], [0.136, 5.967, 22.892], [10.318, 4.214, 24.707], [3.93, 0.93, 20.606], [1.251, 0.716, 23.183], [9.166, 5.963, 24.279], [1.426, 4.318, 21.059], [1.214, 4.564, 16.706], [6.5, 7.716, 23.175], [6.718, 7.581, 21.066], [5.657, 7.652, 19.357], [4.371, 9.987, 19.057], [4.11, 3.923, 20.777], [2.659, 2.462, 22.701], [0.228, 0.515, 19.292], [5.381, 2.466, 22.888], [2.525, 2.625, 20.59], [1.654, 3.024, 15.033], [4.226, 9.0, 14.436], [5.35, 3.91, 15.729], [7.218, 10.335, 10.69], [4.593, 5.846, 18.998], [6.613, 9.93, 16.207], [0.898, 2.409, 19.214], [6.182, 2.839, 14.688], [8.919, 2.378, 17.825], [0.695, 8.044, 16.807], [6.11, 7.81, 14.221], [4.97, 1.668, 18.779], [9.637, 10.486, 12.415], [5.083, 8.564, 12.402], [5.058, 8.478, 13.747], [6.04, 9.044, 16.651], [9.656, 1.389, 17.58], [4.5, 0.704, 19.438], [7.984, 10.13, 12.528], [0.581, 7.466, 15.803], [1.483, 3.784, 15.881], [9.262, 3.579, 17.388], [5.474, 8.106, 17.083], [1.577, 9.456, 19.009]]}, "structure_after_r2SCAN": {"cell_angstrom": [10.5, 10.5, 30.0], "elements": "O O O O O O O O Si O Si O O O Si O Si O O Si O Si O O Si Si Si O O O Si O O O Si O Si O O O Si O O O O O O O O Si Si Si Si O Si O O O O Si O O Si O Si O Si O O O Si Si Hf O O Hf Hf O O O O Hf O O O O O Hf O Hf O O O O Hf O O Hf O Hf O Hf O O O O O O Hf O O O O Hf Hf Hf O Hf O O Hf O O O Hf O Hf O O O Hf Hf O O Hf O Hf O O O Hf O Hf O O Al O O O O O C O O O O O C C O C Al C C O O O", "tags": "00101010110110110010100000011110010101010110100010100010111100111010101121212222121221211112112121121212221122221211212211212212212211211112121111111111111111111111111", "positions_angstrom": [[5.346, 7.885, 5.611], [6.791, 5.822, 6.012], [7.8, 8.502, 12.207], [0.037, 2.566, 6.827], [8.607, 8.964, 9.475], [3.437, 4.273, 8.246], [7.115, 5.927, 15.213], [1.665, 0.792, 5.858], [3.637, 9.11, 11.349], [7.241, 3.23, 12.39], [1.586, 2.216, 6.621], [7.347, 4.806, 10.177], [0.686, 9.568, 10.567], [2.336, 8.826, 7.357], [8.26, 0.081, 9.405], [1.771, 3.518, 10.012], [7.77, 0.373, 6.459], [4.191, 5.452, 5.987], [6.338, 5.721, 12.565], [1.474, 7.513, 7.834], [5.305, 1.577, 12.176], [8.383, 5.905, 6.281], [7.542, 0.557, 8.055], [5.347, 9.317, 7.807], [9.937, 8.491, 6.071], [5.214, 8.133, 8.922], [2.143, 9.734, 5.996], [0.764, 4.411, 12.144], [7.224, 0.839, 13.647], [4.017, 8.639, 9.855], [10.449, 0.413, 11.127], [5.153, 6.782, 8.006], [8.458, 3.424, 8.146], [2.952, 2.753, 12.251], [2.932, 2.97, 9.061], [3.302, 0.177, 11.401], [5.375, 6.476, 6.409], [3.152, 3.536, 16.207], [8.534, 5.994, 7.906], [2.414, 8.17, 11.796], [9.028, 3.075, 6.648], [8.846, 5.281, 12.282], [9.891, 4.977, 9.891], [8.937, 9.77, 6.16], [0.116, 6.987, 11.486], [9.098, 7.178, 5.534], [3.725, 9.862, 5.555], [1.899, 6.135, 7.054], [9.529, 0.941, 9.849], [8.52, 4.809, 9.016], [7.5, 8.679, 10.664], [2.922, 4.879, 6.815], [5.168, 9.394, 6.178], [10.449, 7.977, 7.525], [6.364, 2.143, 13.259], [0.84, 8.941, 5.292], [6.392, 7.791, 9.965], [0.788, 1.702, 11.546], [-0.066, 6.737, 14.505], [1.527, 3.119, 11.554], [6.382, 10.398, 5.746], [2.355, 1.893, 8.007], [1.139, 8.027, 10.807], [4.071, 2.244, 9.942], [7.394, 4.735, 11.831], [8.192, 1.866, 5.951], [3.913, 1.683, 11.466], [2.261, 3.598, 6.023], [1.602, 7.327, 9.418], [8.988, 4.465, 5.796], [10.196, 5.424, 11.433], [5.942, 6.154, 14.084], [2.976, 2.288, 23.977], [0.516, 7.718, 20.756], [1.687, 4.041, 24.347], [-0.667, 7.55, 19.048], [0.31, 4.04, 22.878], [-0.812, 9.29, 22.581], [6.968, 5.783, 22.387], [6.962, 9.285, 22.386], [4.608, 5.413, 14.522], [2.972, 9.288, 23.978], [6.3, 6.107, 18.552], [4.441, 5.789, 22.58], [4.126, 7.538, 24.399], [5.933, 4.001, 20.715], [1.714, 9.288, 22.395], [7.198, 5.147, 17.007], [8.593, 9.171, 18.742], [3.677, 3.742, 18.057], [8.862, 5.859, 18.037], [6.932, 7.537, 24.339], [5.852, 0.572, 20.74], [3.082, 7.595, 20.234], [0.309, 7.541, 22.879], [0.558, 0.467, 20.712], [1.681, 0.538, 24.349], [1.881, 9.251, 20.292], [5.496, 4.136, 16.956], [2.978, 5.788, 23.975], [8.32, 0.673, 20.29], [5.561, 4.04, 22.872], [0.71, 5.987, 18.869], [9.373, 7.541, 24.403], [4.128, 4.039, 24.4], [1.684, 7.541, 24.351], [6.937, 2.111, 18.239], [1.717, 3.688, 18.512], [8.221, 9.288, 23.97], [1.718, 5.792, 22.394], [-0.81, 2.29, 22.581], [4.437, 9.29, 22.582], [8.382, 3.986, 19.884], [8.223, 2.289, 23.971], [7.133, 9.307, 20.197], [6.93, 2.221, 20.329], [4.124, 0.539, 24.402], [7.237, 5.632, 20.32], [6.931, 0.541, 24.335], [9.371, 0.539, 24.399], [2.185, 5.608, 20.21], [5.87, 9.038, 18.781], [6.934, 4.041, 24.348], [8.364, 7.322, 20.4], [5.554, 0.54, 22.87], [6.965, 2.297, 22.387], [-0.374, 4.24, 18.691], [-0.807, 5.791, 22.586], [9.375, 4.037, 24.401], [3.024, 0.785, 20.333], [0.308, 0.54, 22.877], [8.222, 5.787, 23.973], [0.488, 4.149, 20.732], [0.281, 4.354, 16.309], [5.557, 7.54, 22.869], [5.795, 7.399, 20.765], [4.752, 7.428, 19.048], [3.347, 9.935, 18.672], [3.122, 3.821, 20.481], [1.716, 2.286, 22.396], [-0.718, 0.328, 18.996], [4.438, 2.29, 22.582], [1.612, 2.472, 20.276], [0.749, 2.698, 14.751], [3.784, 8.986, 14.187], [4.621, 3.888, 15.354], [7.201, 10.407, 10.718], [3.624, 5.684, 18.666], [5.17, 10.15, 16.235], [-0.054, 2.22, 18.942], [5.651, 2.804, 14.508], [7.994, 2.172, 17.52], [-0.24, 7.858, 16.529], [5.687, 7.798, 14.164], [3.941, 1.614, 18.47], [9.6, 10.533, 12.402], [4.934, 8.702, 12.29], [4.722, 8.512, 13.602], [4.749, 9.129, 16.533], [8.714, 1.169, 17.291], [3.506, 0.614, 19.117], [7.946, 10.233, 12.59], [-0.152, 7.286, 15.514], [0.561, 3.515, 15.537], [8.374, 3.363, 17.09], [4.332, 8.063, 16.84], [0.636, 9.261, 18.716]]}, "run_times": ["melt and quench of 2 cells with the learned potential PET-MAD, 64 runs (167 atoms): 2,160 to 5,905 s each on 4 vCPUs (AMD EPYC, Intel Xeon).", "r²SCAN relaxation, 125 runs (167 atoms): 148 to 845 s each on 16 vCPUs (AMD EPYC, Intel Xeon).", "HSE06 single point, 4 runs (167 atoms): 375 to 515 s each on 16 vCPUs (AMD EPYC)."]}